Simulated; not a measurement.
{"formula": "C8H8BF2LiN2O4", "space_group": "P2_1/m", "property": "Bader charges", "method": {"name": "r²SCAN+rVV10, with Bader's analysis of the density", "program": "our DFT code", "known_error": "In our tests on over 100 crystals, our DFT code's and VASP's mean charges of an element differed by 0.01 e in the median, and by about 0.3 e at most, in perchlorates, where our DFT code's match a calculation with all the electrons."}, "notes": ["Sites are numbered by element in the order of the structure's list, and are given only where an element's atoms differ by 0.05 e or more.", "A Bader charge is not an oxidation state: in a salt it's usually smaller, and in an alloy it also counts how the atoms share the space.", "Our own script averages the atoms' charges, and gives any maximum of the density on a bond between two like atoms of a non-metal or metalloid to those atoms.", "The remaining notes are on the crystal's structure and ground state.", "The gap in r²SCAN+rVV10 is typically 20 to 30% too narrow, by our tests."], "caution": "The crystal's structure or ground state is in some doubt; see the notes after the results.", "values": {"mean_charges_e": {"Li": 0.92, "B": 2.47, "C": 0.71, "O": -1.29, "N": -1.38, "H": 0.07, "F": -0.87}, "charges_of_unlike_sites_e": {"C1": 0.97, "C2": 0.04, "C3": 0.1, "C4": 1.74, "O1": -1.24, "O2": -1.35, "H1": 0.05, "H2": 0.03, "H3": 0.09, "H4": 0.11}, "mean_basin_volumes_Å3": {"Li": 3.2, "B": 1.1, "C": 8.0, "O": 15.8, "N": 22.0, "H": 6.1, "F": 14.9}}, "structure": {"cell": {"a": 6.195, "b": 15.369, "c": 6.029, "beta": 115.08}, "sites": [["Li", "2e", 0.1846, 0.25, 0.4285], ["B", "2e", 0.6415, 0.25, 0.9575], ["C", "4f", 0.0764, 0.6089, 0.3712], ["C", "4f", 0.1105, 0.5275, 0.03], ["C", "4f", 0.2271, 0.5539, 0.3006], ["C", "4f", 0.4305, 0.2002, 0.1634], ["O", "4f", 0.3341, 0.1568, 0.2631], ["O", "4f", 0.4493, 0.6729, 0.956], ["N", "4f", 0.0425, 0.1524, 0.571], ["H", "4f", 0.0667, 0.5854, 0.9148], ["H", "4f", 0.2443, 0.0092, 0.9956], ["H", "4f", 0.2696, 0.4957, 0.4158], ["H", "4f", 0.393, 0.5895, 0.3446], ["F", "2e", 0.5485, 0.25, 0.7046], ["F", "2e", 0.8874, 0.25, 0.0605]], "relaxed_in": "r²SCAN+rVV10", "starting_structure": "a measured one from the Crystallography Open Database"}, "ground_state": {"method": "r²SCAN+rVV10", "program": "our DFT code", "energy_above_hull_meV_per_atom": 226, "magnetic_order": "none"}, "notes_on_the_results": {"notes": ["The basins leave out 3% of the cell, where the density is under 0.001 electrons per bohr³.", "The remaining notes are on the crystal's structure and ground state.", "Its volume ends 6% smaller than in the measured structure from which it began."]}, "run_times": {"this_property": ["Our DFT code, r²SCAN+rVV10 single point with Bader charges (52 atoms, 72 k-points): 33 s on 16 vCPUs (AMD EPYC)."]}}